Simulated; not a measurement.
{"formula": "KV3O8", "space_group": "P2_1/m", "property": "spin–orbit splittings at the band edges", "method": {"name": "r²SCAN with spin–orbit coupling", "program": "dft", "known_error": "In our tests on 11 semiconductors with no atom heavier than tellurium, r²SCAN's split-off energies were typically 5% under the measured ones (in Carrier and Wei, arXiv:cond-mat/0403409), while its gaps are usually too narrow, and its spin splittings have had only one test against measurement (Sakano et al., arXiv:1205.3005)."}, "notes": ["The bands, and so the gap, were made self-consistent with spin–orbit coupling, with no atom moved.", "The crystal has an inversion, which with time reversal keeps every level twofold, so no band's spins are split.", "Coordinates of k are in the reciprocal axes of the conventional cell.", "The remaining notes are on the crystal's structure and ground state.", "In our tests on thirteen oxides of pentavalent V, the gap in r²SCAN was from 13% narrower than the measured one to 30% wider, and more often wider."], "structure": {"cell": {"a": 5.001, "b": 8.396, "c": 7.702, "beta": 98.37}, "sites": [["K", "2e", 0.0387, 0.25, 0.4395], ["V", "2e", 0.0735, 0.25, 0.9268], ["V", "4f", 0.4463, 0.5543, 0.1879], ["O", "2e", 0.4068, 0.25, 0.739], ["O", "2e", 0.8901, 0.25, 0.0789], ["O", "4f", 0.1226, 0.6003, 0.2319], ["O", "4f", 0.3179, 0.0877, 0.9942], ["O", "4f", 0.4205, 0.5652, 0.6638]], "relaxed_in": "r²SCAN", "starting_structure": "a calculated one from the Materials Project"}, "values": {"r²SCAN_gap_without_the_coupling_eV": 2.31, "r²SCAN_gap_with_the_coupling_eV": 2.31, "valence_top_at": "Γ", "conduction_bottom_at": "zone-boundary point k = (0.5, 0, −0.5)", "valence_spin_splitting_meV": 0, "valence_spin_splitting_coefficient_α_eV_Å": 0, "conduction_spin_splitting_meV": 0, "conduction_spin_splitting_coefficient_α_eV_Å": 0}, "measured": ["Measured: band gap 1.91 eV (powder, diffuse reflectance)."], "ground_state": {"method": "r²SCAN", "program": "dft", "energy_above_hull_meV_per_atom": 0, "magnetic_order": "none"}, "notes_on_the_results": {"notes": ["Without the coupling, neither edge is a threefold level that lies clear of the other bands, so no split-off energy is given."]}, "run_times": {"this_property": ["r²SCAN+SOC single point with band energies (24 atoms, 36 k-points, with a search for the band edges over many further k-points): 22 s on 16 vCPUs (AMD EPYC)."]}}